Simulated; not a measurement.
{"formula": "Zr2Ir3In2", "space_group": "R-3m", "property": "Bader charges", "method": {"name": "r²SCAN, with Bader's analysis of the density", "program": "our DFT code", "known_error": "In our tests on over 100 crystals, our DFT code's and VASP's mean charges of an element differed by 0.01 e in the median, and by about 0.3 e at most, in perchlorates, where our DFT code's match a calculation with all the electrons."}, "notes": ["Sites are numbered by element in the order of the structure's list, and are given only where an element's atoms differ by 0.05 e or more.", "A Bader charge is not an oxidation state: in a salt it's usually smaller, and in an alloy it also counts how the atoms share the space.", "Our own script averages the atoms' charges, and gives any maximum of the density on a bond between two like atoms of a non-metal or metalloid to those atoms.", "Electrons between the atoms, as in an electride, count as an atom's unless the density has a maximum there.", "The values leave out spin–orbit coupling."], "values": {"mean_charges_e": {"Zr": 1.77, "Ir": -1.51, "In": 0.5}, "charges_of_unlike_sites_e": {"Ir1": -1.19, "Ir2": -1.67}, "mean_basin_volumes_Å3": {"Zr": 13.0, "Ir": 23.1, "In": 19.2}}, "structure": {"cell": {"a": 4.611, "c": 21.779}, "sites": [["Zr", "6c", 0, 0, 0.3823], ["Ir", "3a", 0, 0, 0], ["Ir", "6c", 0, 0, 0.2571], ["In", "6c", 0, 0, 0.1299]], "relaxed_in": "r²SCAN", "starting_structure": "a calculated one from the Alexandria database"}, "ground_state": {"method": "r²SCAN", "program": "our DFT code", "energy_above_hull_meV_per_atom": 0, "magnetic_order": "none"}, "run_times": {"this_property": ["Our DFT code, r²SCAN single point with Bader charges (7 atoms, 864 k-points): 23 s on 4 vCPUs (AMD EPYC)."]}}